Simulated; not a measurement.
{"formula": "Ag7ScF12", "space_group": "R-3", "property": "magnetic ground state among collinear orders", "method": {"name": "r²SCAN", "program": "dft", "known_error": "On oxides and halides that come out as metals without a U in our tests, it told rightly whether a magnet has a net moment or is an antiferromagnet in 25 of 44, and gave moments to 32 of 38 that have no magnetic order. Its competing phases and elements may have used any of our builds. Put on one zero, their energies agreed within 0.13 meV per atom in nine of ten, but about one magnetic run in fifty ended in another state."}, "notes": ["The moments are spins alone, and a site's is that within a sphere whose radius is about 0.4 of its atom's shortest bond.", "A label such as Ag1 counts that element's sites, in the structure's order.", "Without a U, r²SCAN can turn an insulating oxide or halide with moments into a metal.", "r²SCAN can give a metal moments that are too large, or that the real one lacks, and can choose the wrong order."], "caution": "Some of these results are doubtful; see the notes after them.", "structure": {"cell": {"a": 10.234, "c": 9.767}, "sites": [["Ag", "3a", 0, 0, 0], ["Ag", "18f", 0.0595, 0.4361, 0.8291], ["Sc", "3b", 0, 0, 0.5], ["F", "18f", 0.0348, 0.1811, 0.388], ["F", "18f", 0.1412, 0.6837, 0.774]], "relaxed_in": "r²SCAN", "starting_structure": "a calculated one from the Alexandria database"}, "values": {"magnetic_order": "ferromagnetic", "kind_of_order_is_decided_in_this_method": false, "net_moment_μB_per_formula_unit": 2.0, "magnetisation_T": 0.079, "site_moments_μB": {"Ag1": 0.27, "Ag2": 0.17, "F2": 0.1}, "spin_polarisation_at_fermi_level_percent": -98, "whole_band_gap_of_the_insulating_spin_eV": 1.92, "list_of_orders": [{"order": "parallel spins", "energy_meV_per_magnetic_atom": 0}, {"order": "spins opposed in none of the Ag1–Ag2 pairs at 3.05 Å and half of the Ag2–Ag2 pairs at 3.99 Å (0.2 μB on only 5/7 of the Ag)", "energy_meV_per_magnetic_atom": 1.7}, {"order": "spins opposed in all of the Ag1–Ag2 pairs at 3.05 Å and none of the Ag2–Ag2 pairs at 3.99 Å", "energy_meV_per_magnetic_atom": 3.3}]}, "ground_state": {"method": "r²SCAN", "program": "dft", "energy_above_hull_meV_per_atom": 28}, "notes_on_the_results": {"notes": ["By their coarse meshes of k-points, the list's energies can be several meV off.", "The polarisation is averaged over about 0.1 eV, and is negative since it favours the minority spin.", "The crystal's relaxation moved far from the starting structure.", "The magnetic order is undecided, since the lowest states are too close to rank with confidence. One of them has opposed spins and no net moment, and the values are for another. The pairs that F bridges at over 140° are Ag–F–Ag at 4.51 Å (168°).", "This is the lowest state found from 22 collinear starts. The list's distances and energies, per Ag, are from rougher runs with fewer k-points, on one structure close to the final one. With the two compared states relaxed and with the full k-points, the best other state lies 1.8 meV per Ag higher.", "The Ag ions lie on a symmetry axis and, by a rough count from the net moment, may have their d level partly filled, and no run started from a Jahn–Teller distortion that alternates from ion to ion. So r²SCAN could have missed a gap that needs such a distortion, or an order of the orbitals or charges.", "The ground state's Fermi level lies about 0.3 eV below a gap of about 1.5 eV, with 2 holes between them for every 20 atoms. It is a half-metal, with its gap in the majority spin."]}}